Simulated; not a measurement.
{"formula": "CaFeO2Cl", "space_group": "C2/m", "property": "surface energy and band edges", "of": {"face": "(1 0 -1)", "termination": "Cl, with FeO2 at 0.70 Å beneath it as cut"}, "method": {"name": "r²SCAN+U (U = 2.5 eV on Fe) on a slab, with HSE06 for the band edges that are marked so", "program": "dft", "known_error": "Magnets with a gap are untested, and on ten faces of other crystals ionisation energies were on average 0.8 eV too low in r²SCAN and 0.4 eV off in HSE06, and up to 1.7 and 1.1 too low. No slab in those tests had a U."}, "notes": ["The slab was started in the crystal's magnetic order, and no other was tried at the face.", "The band edges are the crystal's own, and leave out the face's states in the gap.", "The moments are sizes, for each element's outermost atoms, however deep those lie. Each is within a sphere whose radius is about 0.4 of its atom's shortest bond, so a change in that bond at the face changes the value by that alone.", "The cut breaks 4.5 Ca–Cl (2.99 Å), 4.5 Ca–O (2.37 Å) and 4.5 Fe–O (2.01 Å) bonds per nm², for the two new faces together.", "With a U, the d or f electrons at a face may have several states, and no other was sought.", "The slab is bare and stoichiometric. A learned potential (PET-OMat) chose its cut and starting positions, from which r²SCAN+U relaxed it, with its middle held. A reconstruction may have been missed.", "The remaining notes are on the crystal's structure and ground state.", "In our tests on oxides, the gap in r²SCAN with a U missed measured ones by 0.5 eV on average, and was about as often too wide as too narrow.", "r²SCAN+U can choose the wrong magnetic order, or give one to a crystal that really has none."], "values": {"surface_energy_J_per_m2": 0.62, "ionisation_energy_eV": 6.35, "electron_affinity_eV": 3.63, "ionisation_energy_hse06_eV": 7.01, "electron_affinity_hse06_eV": 3.29, "gap_at_face_eV": 2.59, "empty_surface_states_below_conduction_bottom_eV": 0.12, "tensile_surface_stress_averaged_over_directions_N_per_m": 1.5, "outer_atoms_move_out_from_slab_middle_A": {"Cl": -0.12}, "moment_within_spheres_of_topmost_atoms_μB": {"Fe": 3.66}, "their_moment_within_spheres_in_the_crystal_μB": {"Fe": 3.81}}, "structure": {"cell": {"a": 10.04, "b": 3.821, "c": 8.719, "beta": 103.37}, "sites": [["Ca", "4i", 0.1091, 0, 0.2932], ["Fe", "4i", 0.3632, 0, 1.0006], ["O", "4i", 0.1827, 0, 0.0536], ["O", "4i", 0.4754, 0, 0.8369], ["Cl", "4i", 0.1642, 0, 0.6256]], "relaxed_in": "r²SCAN+U (U = 2.5 eV on Fe)", "starting_structure": "a measured one from the Crystallography Open Database", "slab": {"atoms": 100, "thickness_A": 18.2, "surface_cell": {"a": 7.64, "b": 12.29, "gamma": 71.8}}}, "ground_state": {"method": "r²SCAN+U", "program": "dft", "energy_above_hull_meV_per_atom": 0, "magnetic_order": "antiferromagnetic"}, "run_times": {"this_property": ["The learned potential PET-OMat, first guess at the structure, which DFT may not use (20 atoms): 12 s on 4 vCPUs (AMD EPYC).", "The learned potential PET-OMat, screening and relaxations of candidate slabs, 4 runs: from 49 s (at most 96 atoms, 1 face) to 5.0 min (at most 96 atoms, 12 faces) on 16 vCPUs, summing to 8.2 min.", "r²SCAN+U relaxation in a fixed cell, 6 runs (spin-polarised, cell with vacuum): from 35 s (60 atoms, 9 k-points, 2 steps) to 5.1 min (100 atoms, 6 k-points, 6 steps) on 16 vCPUs (Intel Xeon), summing to 15 min.", "r²SCAN+U single point, 12 runs (spin-polarised): from 15 s (20 atoms, 42 k-points) to 2.7 min (100 atoms, 9 k-points, cell with vacuum) on 16 vCPUs (Intel Xeon), summing to 11 min.", "r²SCAN+U single point with band energies, 4 runs (spin-polarised): from 15 s (20 atoms, 24 k-points, bands at 1 k-point) to 5.7 min (100 atoms, 9 k-points, bands at 17 k-points, cell with vacuum) on 16 vCPUs (Intel Xeon), summing to 14 min.", "HSE06 single point with band energies (20 atoms, 24 k-points, bands at 1 k-point, spin-polarised): 55 s on 16 vCPUs (Intel Xeon).", "HSE06 single point, 3 runs (spin-polarised, cell with vacuum): from 2.6 min (40 atoms, 6 k-points) to 4.5 min (60 atoms, 4 k-points) on 16 vCPUs (Intel Xeon), summing to 10 min.", "Together these used 16 vCPU-hours.", "These runs were for 3 cuts of its faces together."]}}